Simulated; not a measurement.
{"formula": "C7H7NS5", "space_group": "P2_1/c", "property": "relaxed structure and formation energy", "method": {"name": "r²SCAN+rVV10", "program": "dft", "known_error": "On molecular and organic crystals with hydrogen in our tests, none with a Hubbard U, it put 14 formation energies 0.1 eV per atom below their measured enthalpies, and made volumes 5% too small, on average. Its competing phases and elements may have used any of our builds. Put on one zero, their energies agreed within 0.13 meV per atom in nine of ten, but about one magnetic run in fifty ended in another state."}, "notes": ["The hull is built from a list of measured and predicted phases of these elements, in the same method. Most of those were relaxed by a learned potential and then loosely by DFT, which in a few left the potential's cell as it was.", "The formation energy leaves out zero-point energy, which matters with so much hydrogen.", "The cohesive energy is relative to free atoms, and not to free molecules.", "An organic compound can lie far above the hull and still keep, since its bonds change only over high barriers.", "The groups are judged by their atoms' distances, and leave out bonds to metals.", "A label such as C1 counts that element's sites, in the structure's order.", "The formation energy is relative to graphite, H₂ molecules, N₂ molecules and orthorhombic S₈.", "Our list of phases has no other structure of this formula, so none was compared.", "In a crystal of molecules, the gap in r²SCAN+rVV10 was typically 35 to 45% narrower than by G₀W₀ in our tests."], "values": {"formation_energy_eV_per_atom": 0.08, "energy_above_hull_meV_per_atom": 241, "cohesive_energy_eV_per_atom": 4.44, "band_gap_eV": 2.06, "gap_is_direct": false, "least_direct_gap_eV": 2.13, "density_g_per_cm3": 1.65, "volume_Å3_per_atom": 13.32, "magnetic_order": "none", "covalent_groups_of_non_metals_per_formula_unit": {"C7H7NS5": 1}, "dimensions_of_bonding": 0, "is_polar": false, "nearest_neighbours_Å": {"C–H": 1.09, "C–N": 1.15, "C–C": 1.37, "C–S": 1.65}, "neighbours": {"C1 and C2": "1 C at 1.37 Å and 2 S at 1.74 Å", "C3": "1 N at 1.15 Å and 1 C at 1.45 Å (N–C–C 178°)", "C4": "2 H at 1.09 Å (109° apart), 1 C at 1.53 Å and 1 S at 1.82 Å (C–C–S 114°)", "C5": "2 H at 1.09 and 1.10 Å (106° apart) and 2 C at 1.45 and 1.53 Å (C–C–C 112°)", "C6": "3 H at 1.09 Å and 1 S at 1.80 Å", "C7": "3 S (1 at 1.65, 1 at 1.72 and 1 at 1.74 Å)", "H1, H2, H3, H4, H5, H6 and H7": "1 C at 1.09 to 1.10 Å", "N": "1 C at 1.15 Å", "S1, S2, S3 and S4": "2 C at 1.72 to 1.82 Å (98 to 101° apart)", "S5": "1 C at 1.65 Å"}, "lowest_mixture_of_other_formulas": [{"formula": "(NH4)2S5", "space_group": "P2_1/c", "share_of_atoms": 0.375, "formation_energy_eV_per_atom": -0.3, "structure_is_from": "the Materials Project"}, {"formula": "C", "share_of_atoms": 0.312}, {"formula": "CH4", "space_group": "I-43m", "share_of_atoms": 0.188, "formation_energy_eV_per_atom": -0.258, "structure_is_from": "the Materials Project"}, {"formula": "S", "share_of_atoms": 0.125}], "energy_above_that_mixture_meV_per_atom": 241}, "structure": {"cell": {"a": 5.06, "b": 15.347, "c": 13.751, "beta": 93.74}, "sites": [["C", "4e", 0.0167, 0.166, 0.2449], ["C", "4e", 0.0534, 0.5832, 0.2315], ["C", "4e", 0.0543, 0.6077, 0.5417], ["C", "4e", 0.114, 0.2272, 0.0648], ["C", "4e", 0.1671, 0.1374, 0.0221], ["C", "4e", 0.3093, 0.0732, 0.725], ["C", "4e", 0.347, 0.1225, 0.3913], ["H", "4e", 0.0419, 0.2272, 0.5083], ["H", "4e", 0.1255, 0.1092, 0.7324], ["H", "4e", 0.2071, 0.089, 0.0798], ["H", "4e", 0.2967, 0.253, 0.1], ["H", "4e", 0.3441, 0.1397, 0.9803], ["H", "4e", 0.3415, 0.0607, 0.6484], ["H", "4e", 0.4765, 0.1098, 0.7578], ["N", "4e", 0.2327, 0.5868, 0.593], ["S", "4e", 0.131, 0.0363, 0.3661], ["S", "4e", 0.1422, 0.7276, 0.348], ["S", "4e", 0.2798, 0.2105, 0.3163], ["S", "4e", 0.3107, 0.527, 0.2934], ["S", "4e", 0.4149, 0.6213, 0.0207]], "relaxed_in": "r²SCAN+rVV10", "before_relaxation": {"source": "a measured one from the Crystallography Open Database", "space_group": "P2_1/c", "cell": {"a": 5.079, "b": 15.721, "c": 13.902, "beta": 94.19}, "sites": [["C", "4e", 0.0201, 0.1654, 0.2478], ["C", "4e", 0.0478, 0.5856, 0.2283], ["C", "4e", 0.0665, 0.6088, 0.5388], ["C", "4e", 0.1159, 0.2236, 0.0689], ["C", "4e", 0.1594, 0.136, 0.0255], ["C", "4e", 0.2953, 0.0701, 0.7257], ["C", "4e", 0.3488, 0.1251, 0.3944], ["H", "4e", 0.066, 0.236, 0.516], ["H", "4e", 0.1241, 0.0977, 0.7313], ["H", "4e", 0.1897, 0.094, 0.0782], ["H", "4e", 0.2843, 0.2436, 0.1016], ["H", "4e", 0.3194, 0.1376, 0.989], ["H", "4e", 0.3206, 0.0593, 0.6575], ["H", "4e", 0.4364, 0.1073, 0.7529], ["N", "4e", 0.2424, 0.59, 0.589], ["S", "4e", 0.1354, 0.0403, 0.3698], ["S", "4e", 0.1373, 0.7256, 0.3452], ["S", "4e", 0.2827, 0.2103, 0.3191], ["S", "4e", 0.304, 0.5291, 0.2903], ["S", "4e", 0.4157, 0.6241, 0.0175]]}}, "measured": ["Measured at 180 K: a = 5.079 Å, b = 15.721 Å, c = 13.902 Å and β = 94.19° (Madsen et al., Acta Crystallographica E, 2006; COD 2208932). The relaxed volume is 3.8% smaller. In the measured cell, the relaxed fractional coordinates put every atom but H within 0.10 Å of its measured place, and every H within 0.22 Å. A measured place of H is often rough, above all where it was found with X-rays, which hardly see H and put it too near the atom that it is bonded to."], "notes_on_the_results": {"notes": ["DFT reaches this structure both by itself and after a learned potential has taken the relaxation's first steps. No distortion of lower symmetry was looked for, except any that an order of spins or orbitals brings, so the crystal may be unstable against one.", "The strongest bonds, judged by their lengths, form separate C₇H₇NS₅ groups, and the shortest contact between those is H–N at 2.47 Å. Between atoms other than H it is N–S at 3.22 Å.", "No moments survive from a start with parallel spins.", "The band gap is indirect, from a point near k = (0.26, 0.08, −0.08) to the zone-boundary point k = (0.5, 0, 0). The least direct gap lies at a point near k = (0.33, 0, 0). Here k is in the reciprocal axes of the conventional cell."]}, "run_times": {"relaxation_and_ground_state": ["The learned potential PET-MAD, first guess at the structure, which DFT may not use (80 atoms): 54 s on 4 vCPUs (AMD EPYC).", "r²SCAN+rVV10 single point, 2 runs (80 atoms, spin-polarised): 13 s (12 k-points) and 26 s (10 k-points) on 16 vCPUs.", "r²SCAN+rVV10 relaxation, 4 runs (80 atoms): from 22 s (12 k-points, 2 steps) to 51 s (10 k-points, 12 steps) on 16 vCPUs (Intel Xeon), summing to 2.2 min.", "r²SCAN+rVV10 single point with band energies, 2 runs (80 atoms, 12 k-points): 35 s (bands at 34 k-points) and 44 s (bands at 31 k-points) on 16 vCPUs (Intel Xeon).", "Together these used 70 vCPU-minutes."]}}